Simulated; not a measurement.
{"material": "amorphous Zr₀.₇Ti₀.₃O₁.₄₅N₀.₃₆ on Si", "family": "amorphous insulators on silicon, germanium and other cubic channels", "design": {"channel": "Si", "host": "Zr", "guest": "Ti", "share": 0.3, "nitrogen": 0.2}, "what": "one periodic stack of amorphous Zr₀.₇Ti₀.₃O₁.₄₅N₀.₃₆ and Si(001), with two interfaces", "formula": "Ti12Zr28N18O69Si88", "method": "A stack is periodic, with two abrupt interfaces on Si(001), and has no native oxide, interlayer, hydrogen or fixed charge. The insulator has just enough extra anions to take the electrons of the faces' cut bonds. The insulator was melted and quenched between the faces by the learned potential PET-MAD, with every mass set to 25 u, under restraints that keep the channel whole, its back bonds free of anions, the anions apart and the film unpolarised. Then r²SCAN relaxed it for up to about eight steps at one k-point, with the channel's inner planes held, and lined up the two sides by the potentials at their atoms. The insulator's edges are medians over 6 cells of the glass alone, which PET-MAD quenched and r²SCAN relaxed. They are from PBE0 with 1/ε∞ of exact exchange, in one snapshot of PET-MAD's zero-point and 300 K vibrations. The channel's edges are HSE06's at r²SCAN's lattice, with the valence edge raised as spin–orbit coupling raises r²SCAN's. The code is our DFT code, but for the channel's lattice and spin–orbit shift and the glass's ε∞, which are VASP's.", "check_against_measurements": {"summary": "This method failed its check, against internal photoemission from one group on 12 channels and photoemission from seven groups on silicon. Between channels, a change in the insulator's conduction edge over the channel's valence edge was 0.68 eV off (root mean square), where 0.5 was allowed and predicting no change gives 0.70. A change of insulator was 0.69 eV off for electrons, against 0.64, and 0.87 for holes, against 0.92. Without silica, both were about twice as far off as predicting no change. Against internal photoemission, the conduction edges of insulators other than silica lay 0.5 eV too low on silicon, on average, and 0.5 eV too high on germanium. Barriers for holes were 0.7 eV too high on average, and Al₂O₃'s and HfO₂'s on silicon 0.9 to 2.3 eV too high. Nine of the alloy channels weren't compared, SiGe among them. The channel's gap, which the barrier for electrons subtracts, is unchecked, as are the density, the permittivity and the bonds.", "properties": {}}, "caveats": ["The potential feels no long-range field, and it sets where the ions near the interface end up, and so the interface's dipole. Melting eight pairs again in r²SCAN moved their mean barriers by up to 0.7 eV, and the standard errors leave that out.", "A stack has a gap if r²SCAN gives it over 0.3 eV at its one k-point. The others are averaged in, and the mean is unsound if they are the majority.", "By our own rule, a cell is partly crystallised if its cations' strongest Bragg peak is over half a perfect crystal's. Glassy ones have 0.15 to 0.4 of it, and some lie between.", "The hybrid's gaps of these glasses can miss those of real films by about 2 eV either way. Silica's is 9.9 eV against a measured 8.9 (Afanas'ev and Stesmans, 2000)."], "why_null": "On silicon, melts by this potential put the conduction edges of Al₂O₃, AlN and ZrO₂ 0.9 to 1.7 eV below those from internal photoemission, so such melts' barriers are left null where the cations are mostly Al or mostly Zr.", "against_photoemission": "This very pair wasn't compared. In the check's ZrO₂ on Si, the insulator's conduction edge over the channel's valence edge is 0.57 eV below the median of 3 series of measurements (whose values span 1.0 eV), and the barrier for holes is 0.30 eV above the median of 3 series of measurements (whose values span 0.6 eV). Nitrogen moves the valence edge, and this design may miss by another amount.", "this_stack": {"electron_barrier_ev": null, "hole_barrier_ev": null, "r2scan_gap_at_one_k_point_ev": 0.398}, "mean_of_all_stacks": {"electron_barrier_ev": null, "hole_barrier_ev": null, "percent_with_a_gap": 90.0}, "partly_crystallised": false, "strongest_bragg_peak_of_the_cations": 0.251, "mean_atom_of_the_channel_faces": {"bonds_to_insulator_anions": 2.0, "bonds_to_insulator_cations": 0.062, "bonds_along_the_face": 0.0, "share_with_under_four_bonds": 0.0}, "largest_force_left_ev_angstrom": 0.123, "quench_ps": 13.8, "structure_from_learned_potential": {"lattice_angstrom": [[10.88, 0.0, 0.0], [0.0, 10.88, 0.0], [0.0, 0.0, 29.651]], "sites_fractional": [["Si", 0.9819, 0.984, 0.4664], ["Si", 0.2686, 0.2801, 0.4583], ["Si", 0.9715, 0.5066, 0.4584], ["Si", 0.2583, 0.7936, 0.4638], ["Si", 0.4656, 0.0065, 0.4613], ["Si", 0.7802, 0.2864, 0.4574], ["Si", 0.4902, 0.4864, 0.4581], ["Si", 0.7724, 0.7744, 0.4654], ["Si", 0.1219, 0.3902, 0.4164], ["Si", 0.3652, 0.1352, 0.41], ["Si", 0.1203, 0.8873, 0.414], ["Si", 0.3715, 0.6384, 0.4199], ["Si", 0.6271, 0.3798, 0.4094], ["Si", 0.8819, 0.1299, 0.4169], ["Si", 0.6251, 0.8896, 0.4216], ["Si", 0.8676, 0.6405, 0.4105], ["Si", 0.0052, 0.2537, 0.3693], ["Si", 0.2479, 0.0018, 0.3661], ["Si", 0.0036, 0.7554, 0.3671], ["Si", 0.2527, 0.508, 0.3699], ["Si", 0.5019, 0.2509, 0.3659], ["Si", 0.7513, 0.0052, 0.3707], ["Si", 0.5045, 0.7562, 0.3719], ["Si", 0.7524, 0.5055, 0.3657], ["Si", 0.125, 0.125, 0.3211], ["Si", 0.375, 0.375, 0.3211], ["Si", 0.125, 0.625, 0.3211], ["Si", 0.375, 0.875, 0.3211], ["Si", 0.625, 0.125, 0.3211], ["Si", 0.875, 0.375, 0.3211], ["Si", 0.625, 0.625, 0.3211], ["Si", 0.875, 0.875, 0.3211], ["Si", 0.0, 0.0, 0.2752], ["Si", 0.25, 0.25, 0.2752], ["Si", 0.0, 0.5, 0.2752], ["Si", 0.25, 0.75, 0.2752], ["Si", 0.5, 0.0, 0.2752], ["Si", 0.75, 0.25, 0.2752], ["Si", 0.5, 0.5, 0.2752], ["Si", 0.75, 0.75, 0.2752], ["Si", 0.125, 0.375, 0.2293], ["Si", 0.375, 0.125, 0.2293], ["Si", 0.125, 0.875, 0.2293], ["Si", 0.375, 0.625, 0.2293], ["Si", 0.625, 0.375, 0.2293], ["Si", 0.875, 0.125, 0.2293], ["Si", 0.625, 0.875, 0.2293], ["Si", 0.875, 0.625, 0.2293], ["Si", 0.0, 0.25, 0.1835], ["Si", 0.25, 0.0, 0.1835], ["Si", 0.0, 0.75, 0.1835], ["Si", 0.25, 0.5, 0.1835], ["Si", 0.5, 0.25, 0.1835], ["Si", 0.75, 0.0, 0.1835], ["Si", 0.5, 0.75, 0.1835], ["Si", 0.75, 0.5, 0.1835], ["Si", 0.125, 0.125, 0.1376], ["Si", 0.375, 0.375, 0.1376], ["Si", 0.125, 0.625, 0.1376], ["Si", 0.375, 0.875, 0.1376], ["Si", 0.625, 0.125, 0.1376], ["Si", 0.875, 0.375, 0.1376], ["Si", 0.625, 0.625, 0.1376], ["Si", 0.875, 0.875, 0.1376], ["Si", 0.0005, 0.0025, 0.0908], ["Si", 0.25, 0.2469, 0.0907], ["Si", 0.0001, 0.5008, 0.091], ["Si", 0.2477, 0.7469, 0.09], ["Si", 0.4999, 0.0038, 0.0912], ["Si", 0.7484, 0.2482, 0.0901], ["Si", 0.5006, 0.4995, 0.0894], ["Si", 0.7463, 0.7487, 0.0916], ["Si", 0.1217, 0.3697, 0.0454], ["Si", 0.3755, 0.1244, 0.0427], ["Si", 0.1214, 0.875, 0.0444], ["Si", 0.3692, 0.6179, 0.0422], ["Si", 0.6236, 0.3705, 0.0423], ["Si", 0.8744, 0.124, 0.0435], ["Si", 0.6243, 0.8779, 0.046], ["Si", 0.8663, 0.6195, 0.0454], ["Si", 0.9814, 0.2659, 0.997], ["Si", 0.2682, 0.9775, 0.9981], ["Si", 0.9688, 0.7686, 0.0028], ["Si", 0.2614, 0.4658, 0.9964], ["Si", 0.4828, 0.264, 0.9939], ["Si", 0.7684, 0.9793, 0.9979], ["Si", 0.4769, 0.7729, 0.0028], ["Si", 0.7691, 0.4724, 0.9958], ["Zr", 0.7847, 0.0745, 0.7423], ["O", 0.1911, 0.1871, 0.7701], ["O", 0.3685, 0.9393, 0.5576], ["Zr", 0.602, 0.6372, 0.9047], ["O", 0.0179, 0.2051, 0.8571], ["O", 0.1561, 0.4307, 0.8197], ["O", 0.4015, 0.2314, 0.6806], ["O", 0.446, 0.4578, 0.6404], ["O", 0.6128, 0.0833, 0.6996], ["Zr", 0.2932, 0.386, 0.6771], ["O", 0.4263, 0.4726, 0.8116], ["O", 0.3166, 0.1655, 0.5903], ["Zr", 0.1449, 0.1335, 0.9029], ["Zr", 0.6089, 0.6651, 0.7306], ["Zr", 0.3197, 0.7692, 0.7338], ["Zr", 0.6109, 0.8487, 0.8226], ["O", 0.7013, 0.255, 0.7547], ["N", 0.1488, 0.2659, 0.6685], ["N", 0.5753, 0.4903, 0.5101], ["Ti", 0.148, 0.5571, 0.7672], ["Zr", 0.2848, 0.0888, 0.6541], ["O", 0.8767, 0.3675, 0.978], ["Zr", 0.5367, 0.2915, 0.5123], ["O", 0.0955, 0.9775, 0.8575], ["O", 0.9299, 0.1777, 0.7784], ["O", 0.8177, 0.8628, 0.6102], ["O", 0.3757, 0.888, 0.4726], ["O", 0.2169, 0.6646, 0.879], ["O", 0.5455, 0.2715, 0.5797], ["O", 0.0213, 0.6914, 0.9605], ["O", 0.6634, 0.7946, 0.684], ["O", 0.1667, 0.6477, 0.7137], ["N", 0.0543, 0.7832, 0.5954], ["Ti", 0.4219, 0.3283, 0.9043], ["O", 0.3169, 0.9725, 0.7135], ["O", 0.1884, 0.7741, 0.5127], ["N", 0.6365, 0.5556, 0.5937], ["O", 0.9202, 0.9408, 0.7763], ["O", 0.045, 0.04, 0.512], ["Zr", 0.13, 0.1525, 0.5578], ["O", 0.2183, 0.2122, 0.503], ["N", 0.7177, 0.7496, 0.8687], ["O", 0.0474, 0.2106, 0.9522], ["N", 0.7394, 0.6939, 0.5154], ["N", 0.0064, 0.6711, 0.7854], ["O", 0.2651, 0.7611, 0.6452], ["O", 0.083, 0.324, 0.5735], ["Zr", 0.7975, 0.4171, 0.7208], ["O", 0.822, 0.4412, 0.7903], ["Zr", 0.9795, 0.3536, 0.817], ["Ti", 0.952, 0.0552, 0.8295], ["Ti", 0.555, 0.2324, 0.7122], ["N", 0.8908, 0.8662, 0.4861], ["O", 0.649, 0.3419, 0.6762], ["N", 0.7176, 0.232, 0.5067], ["O", 0.1861, 0.4936, 0.9504], ["O", 0.7347, 0.2766, 0.8649], ["Zr", 0.5623, 0.6717, 0.547], ["O", 0.4759, 0.7163, 0.8536], ["O", 0.6186, 0.4836, 0.7512], ["N", 0.3919, 0.368, 0.4733], ["Zr", 0.9692, 0.3292, 0.6244], ["Zr", 0.1268, 0.782, 0.8338], ["O", 0.5623, 0.989, 0.8644], ["O", 0.4377, 0.5024, 0.8985], ["Zr", 0.6483, 0.9494, 0.6462], ["O", 0.4871, 0.7869, 0.7654], ["O", 0.6795, 0.9807, 0.7804], ["Zr", 0.7454, 0.6872, 0.6293], ["Zr", 0.8344, 0.6407, 0.8324], ["Ti", 0.3633, 0.6003, 0.8471], ["Zr", 0.0766, 0.652, 0.65], ["N", 0.9326, 0.4766, 0.8746], ["N", 0.1551, 0.8687, 0.7678], ["O", 0.8712, 0.8735, 0.9855], ["O", 0.2714, 0.4246, 0.7417], ["O", 0.7509, 0.5769, 0.6882], ["N", 0.8621, 0.4083, 0.4789], ["O", 0.3769, 0.675, 0.5736], ["Zr", 0.0679, 0.586, 0.9106], ["O", 0.487, 0.0958, 0.5073], ["O", 0.976, 0.7887, 0.6843], ["O", 0.4513, 0.0086, 0.6364], ["N", 0.7157, 0.5156, 0.9443], ["O", 0.0804, 0.0531, 0.7008], ["O", 0.2734, 0.2526, 0.8798], ["Zr", 0.3186, 0.3204, 0.8012], ["O", 0.8234, 0.0432, 0.8621], ["O", 0.1619, 0.9987, 0.6112], ["O", 0.7161, 0.0418, 0.9525], ["O", 0.6397, 0.0508, 0.5874], ["Ti", 0.996, 0.809, 0.7466], ["N", 0.5279, 0.2298, 0.9398], ["Zr", 0.2377, 0.8219, 0.5786], ["O", 0.6816, 0.507, 0.8551], ["Ti", 0.4546, 0.0664, 0.5752], ["O", 0.4346, 0.6558, 0.694], ["O", 0.2284, 0.5303, 0.6369], ["O", 0.8746, 0.6111, 0.5849], ["Ti", 0.3739, 0.6212, 0.6333], ["O", 0.2256, 0.0273, 0.9489], ["O", 0.9974, 0.5882, 0.5049], ["Ti", 0.6078, 0.3966, 0.6175], ["Zr", 0.6175, 0.3704, 0.8072], ["O", 0.0212, 0.3994, 0.748], ["O", 0.8967, 0.2639, 0.6914], ["O", 0.4945, 0.2787, 0.8512], ["Ti", 0.7826, 0.4184, 0.8973], ["O", 0.9791, 0.4965, 0.6583], ["N", 0.9403, 0.1263, 0.598], ["O", 0.7268, 0.7147, 0.7803], ["O", 0.47, 0.2644, 0.7663], ["Ti", 0.1864, 0.0248, 0.7466], ["Zr", 0.9664, 0.9576, 0.6338], ["Zr", 0.9475, 0.7393, 0.539], ["O", 0.541, 0.7271, 0.9573], ["Ti", 0.0507, 0.2452, 0.7199], ["O", 0.983, 0.7235, 0.8695], ["Zr", 0.6535, 0.1146, 0.8952], ["Zr", 0.7704, 0.175, 0.5696], ["N", 0.7876, 0.3533, 0.5949], ["Zr", 0.779, 0.4926, 0.5374], ["O", 0.3708, 0.8716, 0.9887], ["O", 0.5974, 0.788, 0.6011], ["O", 0.8218, 0.0036, 0.6792], ["O", 0.3676, 0.3636, 0.9786], ["N", 0.2635, 0.6651, 0.794]]}, "structure_after_r2scan": {"lattice_angstrom": [[10.88, 0.0, 0.0], [0.0, 10.88, 0.0], [0.0, 0.0, 29.651]], "sites_fractional": [["Si", 0.9827, 0.9739, 0.4655], ["Si", 0.271, 0.2738, 0.4581], ["Si", 0.9742, 0.5072, 0.4566], ["Si", 0.2675, 0.7902, 0.4596], ["Si", 0.473, 0.0034, 0.4552], ["Si", 0.7787, 0.287, 0.4579], ["Si", 0.4915, 0.4797, 0.4591], ["Si", 0.7712, 0.7673, 0.4641], ["Si", 0.1237, 0.387, 0.4172], ["Si", 0.3671, 0.1362, 0.408], ["Si", 0.1201, 0.8814, 0.4131], ["Si", 0.3775, 0.6342, 0.419], ["Si", 0.6271, 0.3786, 0.4097], ["Si", 0.8815, 0.1274, 0.4185], ["Si", 0.6283, 0.884, 0.419], ["Si", 0.8669, 0.6375, 0.4092], ["Si", 0.0048, 0.2524, 0.3697], ["Si", 0.2474, 0.0003, 0.3657], ["Si", 0.0021, 0.7533, 0.3659], ["Si", 0.2529, 0.5055, 0.3697], ["Si", 0.503, 0.2522, 0.3649], ["Si", 0.753, 0.005, 0.3698], ["Si", 0.5051, 0.7543, 0.3702], ["Si", 0.7513, 0.5035, 0.365], ["Si", 0.125, 0.125, 0.3211], ["Si", 0.375, 0.375, 0.3211], ["Si", 0.125, 0.625, 0.3211], ["Si", 0.375, 0.875, 0.3211], ["Si", 0.625, 0.125, 0.3211], ["Si", 0.875, 0.375, 0.3211], ["Si", 0.625, 0.625, 0.3211], ["Si", 0.875, 0.875, 0.3211], ["Si", 0.0, 0.0, 0.2752], ["Si", 0.25, 0.25, 0.2752], ["Si", 0.0, 0.5, 0.2752], ["Si", 0.25, 0.75, 0.2752], ["Si", 0.5, 0.0, 0.2752], ["Si", 0.75, 0.25, 0.2752], ["Si", 0.5, 0.5, 0.2752], ["Si", 0.75, 0.75, 0.2752], ["Si", 0.125, 0.375, 0.2293], ["Si", 0.375, 0.125, 0.2293], ["Si", 0.125, 0.875, 0.2293], ["Si", 0.375, 0.625, 0.2293], ["Si", 0.625, 0.375, 0.2293], ["Si", 0.875, 0.125, 0.2293], ["Si", 0.625, 0.875, 0.2293], ["Si", 0.875, 0.625, 0.2293], ["Si", 0.0, 0.25, 0.1835], ["Si", 0.25, 0.0, 0.1835], ["Si", 0.0, 0.75, 0.1835], ["Si", 0.25, 0.5, 0.1835], ["Si", 0.5, 0.25, 0.1835], ["Si", 0.75, 0.0, 0.1835], ["Si", 0.5, 0.75, 0.1835], ["Si", 0.75, 0.5, 0.1835], ["Si", 0.125, 0.125, 0.1376], ["Si", 0.375, 0.375, 0.1376], ["Si", 0.125, 0.625, 0.1376], ["Si", 0.375, 0.875, 0.1376], ["Si", 0.625, 0.125, 0.1376], ["Si", 0.875, 0.375, 0.1376], ["Si", 0.625, 0.625, 0.1376], ["Si", 0.875, 0.875, 0.1376], ["Si", 0.0023, 0.0005, 0.0912], ["Si", 0.2515, 0.245, 0.0911], ["Si", 0.0016, 0.4991, 0.0913], ["Si", 0.2491, 0.7449, 0.0903], ["Si", 0.5018, 0.0013, 0.0917], ["Si", 0.7498, 0.2463, 0.0906], ["Si", 0.5015, 0.4978, 0.0898], ["Si", 0.7479, 0.7466, 0.0921], ["Si", 0.1224, 0.3665, 0.0458], ["Si", 0.3759, 0.1201, 0.0435], ["Si", 0.1229, 0.872, 0.0448], ["Si", 0.3697, 0.6146, 0.0424], ["Si", 0.6243, 0.3675, 0.0429], ["Si", 0.8743, 0.1203, 0.044], ["Si", 0.6252, 0.8741, 0.0466], ["Si", 0.868, 0.6169, 0.046], ["Si", 0.9818, 0.2615, 0.9982], ["Si", 0.2715, 0.9721, 0.9994], ["Si", 0.9709, 0.765, 0.004], ["Si", 0.2638, 0.4601, 0.9975], ["Si", 0.4838, 0.2579, 0.9956], ["Si", 0.7703, 0.9732, 0.9994], ["Si", 0.4782, 0.7688, 0.0041], ["Si", 0.7712, 0.4683, 0.9976], ["Zr", 0.7887, 0.0567, 0.7436], ["O", 0.1995, 0.1731, 0.7709], ["O", 0.4494, 0.8585, 0.5496], ["Zr", 0.6037, 0.6282, 0.9073], ["O", 0.0173, 0.1938, 0.8579], ["O", 0.1572, 0.4203, 0.8204], ["O", 0.4053, 0.2005, 0.6776], ["O", 0.4557, 0.4375, 0.6481], ["O", 0.6218, 0.0626, 0.6987], ["Zr", 0.3004, 0.3638, 0.6817], ["O", 0.4267, 0.4635, 0.8135], ["O", 0.3464, 0.0985, 0.579], ["Zr", 0.1439, 0.1249, 0.9048], ["Zr", 0.6189, 0.6527, 0.7319], ["Zr", 0.3303, 0.7589, 0.7358], ["Zr", 0.6144, 0.836, 0.8243], ["O", 0.6996, 0.2349, 0.7577], ["N", 0.1419, 0.2668, 0.6703], ["N", 0.5735, 0.4845, 0.5111], ["Ti", 0.1557, 0.5519, 0.7703], ["Zr", 0.3289, 0.0486, 0.6481], ["O", 0.8778, 0.364, 0.9784], ["Zr", 0.5287, 0.2826, 0.5165], ["O", 0.0938, 0.9669, 0.8597], ["O", 0.9295, 0.1635, 0.7795], ["O", 0.8415, 0.8407, 0.6117], ["O", 0.3701, 0.8993, 0.4669], ["O", 0.2186, 0.6574, 0.8812], ["O", 0.5507, 0.269, 0.5831], ["O", 0.0254, 0.6877, 0.9617], ["O", 0.6877, 0.7745, 0.6859], ["O", 0.1802, 0.6422, 0.7171], ["N", 0.0753, 0.7547, 0.592], ["Ti", 0.4207, 0.319, 0.9061], ["O", 0.3247, 0.9518, 0.7102], ["O", 0.2139, 0.7679, 0.5106], ["N", 0.6349, 0.5433, 0.5969], ["O", 0.924, 0.926, 0.7779], ["O", 0.0504, 0.0265, 0.5112], ["Zr", 0.1398, 0.1315, 0.5563], ["O", 0.228, 0.1994, 0.5029], ["N", 0.7224, 0.7394, 0.8707], ["O", 0.045, 0.2056, 0.9526], ["N", 0.7342, 0.6866, 0.5134], ["N", 0.0134, 0.6642, 0.7868], ["O", 0.2805, 0.7444, 0.6439], ["O", 0.0968, 0.3018, 0.5746], ["Zr", 0.7986, 0.3955, 0.7253], ["O", 0.8186, 0.4214, 0.7944], ["Zr", 0.9815, 0.3428, 0.8189], ["Ti", 0.9511, 0.0449, 0.8305], ["Ti", 0.5607, 0.2101, 0.7138], ["N", 0.8908, 0.8567, 0.4853], ["O", 0.6523, 0.3198, 0.6803], ["N", 0.7165, 0.2453, 0.5097], ["O", 0.1889, 0.4853, 0.9509], ["O", 0.7308, 0.2665, 0.8691], ["Zr", 0.5636, 0.6769, 0.5494], ["O", 0.4802, 0.7056, 0.8555], ["O", 0.6219, 0.4721, 0.7542], ["N", 0.3941, 0.3609, 0.4742], ["Zr", 0.9834, 0.3268, 0.6249], ["Zr", 0.13, 0.7768, 0.8373], ["O", 0.561, 0.9781, 0.8641], ["O", 0.4396, 0.4928, 0.9005], ["Zr", 0.6751, 0.9246, 0.646], ["O", 0.4955, 0.7735, 0.7676], ["O", 0.6824, 0.9633, 0.7803], ["Zr", 0.7646, 0.6562, 0.6307], ["Zr", 0.8366, 0.6306, 0.8345], ["Ti", 0.3662, 0.591, 0.8498], ["Zr", 0.1002, 0.6475, 0.651], ["N", 0.9341, 0.4663, 0.8757], ["N", 0.1661, 0.8658, 0.7705], ["O", 0.8732, 0.8687, 0.9854], ["O", 0.2709, 0.4143, 0.7444], ["O", 0.7582, 0.5507, 0.6899], ["N", 0.863, 0.4108, 0.4777], ["O", 0.381, 0.642, 0.576], ["Zr", 0.0685, 0.5781, 0.9131], ["O", 0.5053, 0.0785, 0.5043], ["O", 0.0003, 0.7849, 0.6853], ["O", 0.478, 0.9622, 0.6322], ["N", 0.717, 0.5083, 0.9457], ["O", 0.0778, 0.0436, 0.7035], ["O", 0.2724, 0.2446, 0.8808], ["Zr", 0.32, 0.3082, 0.8038], ["O", 0.8187, 0.0344, 0.8613], ["O", 0.1751, 0.9791, 0.6118], ["O", 0.7169, 0.0337, 0.9533], ["O", 0.66, 0.0328, 0.5852], ["Ti", 0.0102, 0.8025, 0.748], ["N", 0.5265, 0.2204, 0.9408], ["Zr", 0.2538, 0.7966, 0.5763], ["O", 0.6831, 0.4969, 0.8576], ["Ti", 0.4898, 0.0089, 0.5658], ["O", 0.4474, 0.6497, 0.6955], ["O", 0.2422, 0.5116, 0.6437], ["O", 0.8688, 0.5932, 0.5779], ["Ti", 0.3899, 0.5968, 0.6364], ["O", 0.2279, 0.0233, 0.9502], ["O", 0.0103, 0.5946, 0.5002], ["Ti", 0.6186, 0.384, 0.6212], ["Zr", 0.6175, 0.3615, 0.8096], ["O", 0.0123, 0.3869, 0.7492], ["O", 0.8979, 0.2559, 0.69], ["O", 0.4897, 0.2694, 0.8515], ["Ti", 0.7845, 0.408, 0.8997], ["O", 0.9881, 0.5023, 0.6501], ["N", 0.9493, 0.1099, 0.5968], ["O", 0.7325, 0.7015, 0.7824], ["O", 0.466, 0.2561, 0.7644], ["Ti", 0.1964, 0.0168, 0.7442], ["Zr", 0.9812, 0.9493, 0.6353], ["Zr", 0.9452, 0.7284, 0.5384], ["O", 0.5436, 0.7208, 0.9586], ["Ti", 0.0479, 0.2338, 0.7197], ["O", 0.9851, 0.7135, 0.8707], ["Zr", 0.6511, 0.1031, 0.8969], ["Zr", 0.7823, 0.1692, 0.57], ["N", 0.7939, 0.3421, 0.5981], ["Zr", 0.7642, 0.4766, 0.5344], ["O", 0.3744, 0.8679, 0.9876], ["O", 0.6244, 0.7702, 0.6042], ["O", 0.8355, 0.9899, 0.6799], ["O", 0.3696, 0.3572, 0.9791], ["N", 0.2693, 0.657, 0.7969]]}, "definitions": "The barrier for holes is the channel's valence edge less the insulator's, and that for electrons is the insulator's conduction edge less the channel's. By our own rule, the glass's valence edge passes over one filled level for every 20 anions, which in oxides usually puts it 0.2 to 0.7 eV under the highest, and with nitrogen can put it further. Its conduction edge passes over up to as many empty levels that are spread over fewer than ten atoms.", "run_times": ["r²SCAN and HSE06 on the channel's crystal in our DFT code (8 atoms): 26 s on 16 vCPUs (Intel Xeon).", "melt, quench and vibrations of the glass with PET-MAD, 6 runs (104 atoms): 1,707 to 2,319 s each on 4 vCPUs (AMD EPYC).", "r²SCAN relaxation of the glass in our DFT code, 6 runs (104 atoms): 176 to 435 s each on 16 vCPUs (AMD EPYC, Intel Xeon).", "levels of the glass in our DFT code, once with HSE06 and twice with dielectric-dependent PBE0, 6 runs (104 atoms): 239 to 404 s each on 16 vCPUs (AMD EPYC, Intel Xeon).", "melt and quench of the insulator on the channel with PET-MAD, 10 runs (215 atoms): 553 to 1,482 s each on 16 vCPUs (AMD EPYC, Intel Xeon).", "r²SCAN relaxation of the stack in our DFT code, 10 runs (215 atoms): 117 to 419 s each on 16 vCPUs (AMD EPYC, Intel Xeon)."]}